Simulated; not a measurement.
{"formula": "BaMo3O10", "space_group": "P2_1/c", "property": "point defect", "of": {"defect": "N on O's site", "site": ["O", "4e", 0.3663, 0.1205, 0.1149]}, "method": {"name": "r²SCAN supercell at one k-point, searched from several starting structures in PBEsol, relaxed in VASP, given its energies by single points in our DFT code, corrected for its size, and set against HSE06's band edges", "program": "VASP 6.6.1 for the supercells' structures, with our DFT code for their energies, our DFT code for the band edges and the permittivity, and pydefect 0.10.1 for the correction", "known_error": "Twenty-four acceptors' levels were 0.26 eV from measured ones on average, and mostly too deep; formation energies were 0.5 eV off for Schottky and Frenkel pairs, nearly all in halides, and a like calculation of neutral oxygen vacancies was 0.8 eV off. All those tests but the oxygen vacancies' had VASP's energies for the supercells, and not our DFT code's. The cells weren't relaxed again in our DFT code, which would usually change the energies only slightly. A capture's relaxation and emission peak are more sensitive to that."}, "notes": ["No charge more positive than +3 was calculated, though it may reach one, so a level may be missing, and the formation energy too high. Only the nearest neighbours are listed, so longer bonds may be left out. In such a compound of Mo, HSE06's gap may be too wide as well as too narrow, and the levels' depths err with it. The edges' error also passes into the formation energies of charged states, and of those with a shallow or localised carrier.", "The remaining notes are on the crystal's structure and ground state.", "The gap in r²SCAN is typically 20 to 30% too narrow, by our tests."], "caution": "Some of these results are doubtful; see the notes after them.", "structure": {"cell": {"a": 7.064, "b": 7.571, "c": 15.137, "beta": 106.35}, "sites": [["Ba", "4e", 0.1779, 0.1278, 0.3165], ["Mo", "4e", 0.2818, 0.137, 0.6002], ["Mo", "4e", 0.3296, 0.6473, 0.6348], ["Mo", "4e", 0.3479, 0.6276, 0.4148], ["O", "4e", 0.1069, 0.1468, 0.6607], ["O", "4e", 0.111, 0.6113, 0.6617], ["O", "4e", 0.1466, 0.1297, 0.4877], ["O", "4e", 0.189, 0.6152, 0.3066], ["O", "4e", 0.1961, 0.6359, 0.4909], ["O", "4e", 0.3439, 0.6128, 0.1195], ["O", "4e", 0.3663, 0.1205, 0.1149], ["O", "4e", 0.4332, 0.6394, 0.9157], ["O", "4e", 0.4318, 0.1128, 0.929], ["O", "4e", 0.4954, 0.135, 0.7577]], "relaxed_in": "r²SCAN", "starting_structure": "a calculated one from the Alexandria database"}, "values": {"host_band_gap_eV": 3.76, "stable_charges": null, "transition_levels": [{"charges": "+3/+2", "above_valence_band_eV": null, "below_conduction_band_eV": null}, {"charges": "+2/+1", "above_valence_band_eV": null, "below_conduction_band_eV": null}, {"charges": "+1/-1", "above_valence_band_eV": null, "below_conduction_band_eV": null}], "formation_energy_with_fermi_level_at_valence_band_top_eV": {"+3": null, "+2": null, "+1": null, "0": 4.44, "-1": 6.29}, "formation_energy_with_fermi_level_in_mid_gap_eV": null, "growth_for_these_energies": {"favours_the_defect": "most", "chemical_potentials_from_elements_at_0_K_eV": {"N": -1.03, "O": -1.22}, "in_equilibrium_with": ["the phases into which the crystal would decompose, in its place", "N₂ gas at 1000 K and 1 bar", "solid MoO₃ from the Materials Project", "solid Mo₉O₂₆ from the Materials Project"]}, "unpaired_electrons": {"+3": null, "+2": null, "+1": 0, "-1": 0}, "capture_of_a_carrier": {"charge_before": 0, "captures": "electron", "zero_phonon_line_eV": 1.92, "relaxation_energy_eV": 1.17, "mean_phonon_energy_meV": 55, "huang_rhys_factor": 21.2, "classical_barrier_to_nonradiative_capture_eV": 0.12, "emission_peak_if_radiative_eV": 0.74, "emission_width_at_300_K_eV": 0.68}}, "ground_state": {"method": "r²SCAN", "program": "our DFT code", "energy_above_hull_meV_per_atom": 6, "magnetic_order": "none"}, "notes_on_the_results": {"notes": ["Charges from +3 to −1 were calculated, in a supercell of 112 atoms whose images lie 10.4 Å apart. There, at one mean-value k-point, away from Γ, VASP relaxed 18 defect structures with PBEsol, and then, with r²SCAN, the best at each charge that the defect held. A relaxation stops, often at its first step in the second functional, once it is predicted to gain under 4 meV more in the first or 8 meV in the second, and that gain is counted. One that runs out of steps may have up to 50 meV left. The size correction (after Kumagai and Oba) uses a static permittivity of 10 to 39 by axis. Of three sites it is on the one that is lowest at a charge of −1, by 0.29 and 0.66 eV in PBEsol. Its other charges were started only there, and on another site its levels may differ. Of the ten sites that O has, only three were calculated.", "Aligned by the mean electrostatic potential, HSE06's valence-band top lies 0.71 eV below r²SCAN's, and its conduction-band bottom 0.31 eV above r²SCAN's, whose gap is 2.75 eV with the supercell's settings. Unless it is said below, a deep level stays put while those edges move, so its depth changes by that edge's shift.", "The formation energies and levels are from single points in our DFT code with r²SCAN, at the same k-point, on the structures that VASP relaxed: the perfect cell's and the defect's at charges of +3, +2, +1, 0 and −1. The elements' energies are our DFT code's too, as the chemical potentials are. The structures, the spins, the orbitals that decide which states count and the relaxation that follows a capture are VASP's. So are r²SCAN's own gap and band edges above, and the energy by which the perfect crystal traps a carrier, which therefore compares only roughly with the energies here.", "At a charge of −1, it has 3 Mo at 1.90 to 2.20 Å, where O had 3 Mo at 1.92 to 2.19 Å. At a charge of +2, with one unpaired electron and 76% of the atoms' spin on one N and one O, it has 1 O at 1.35 Å and 2 Mo at 2.03 to 2.21 Å, where O had 3 Mo at 1.92 to 2.19 Å (of which 1 Mo is now 2.69 Å away), and lies 0.5 Å off the site, and one O atom has moved 1.2 Å towards the defect's site. At a charge of +3, it has 1 O at 1.24 Å and 1 Mo at 2.09 Å, where O had 3 Mo at 1.92 to 2.19 Å (of which 2 Mo are now 2.37 to 2.86 Å away), and lies 0.7 Å off the site, and one O atom has moved 1.3 Å towards the defect's site.", "At a charge of +1 it or the atoms near it can rearrange, but the best such structure that was found misses being stable by 0.25 eV where it comes nearest: it has 1 O at 1.45 Å and 2 Mo at 2.04 to 2.24 Å, where O had 3 Mo at 1.92 to 2.19 Å (of which 1 Mo is now 2.18 Å away), and lies 0.5 Å off the site, and one O atom has moved 0.9 Å towards the defect's site.", "These energies put the crystal 6 meV per atom above its competing phases of other formulas, which is within the functional's error, so it is taken as level with them, which narrows the chemical potentials' range or fixes them.", "At a charge of 0 the defect can capture an electron from the conduction-band bottom, which frees 1.92 eV. The atoms then move, by 3.1 amu^½ Å in mass-weighted distance, and give 1.17 eV to phonons, so the emission peaks at 0.74 eV. Of that relaxation, 0.30 eV is the correction for the cell's size, mostly for the ions' polarisation beyond it. The motion and its forces are only those within the cell. By the forces that set off that motion, the phonons' mean energy is 55 meV, and so the Huang–Rhys factor is 21. That makes the band 0.60 eV wide at half its height in the cold, and 0.68 eV at 300 K. The two states' parabolas cross 0.12 eV up, which is the classical barrier to capture without light. Any error in HSE06's gap passes into these energies. This capture is at the level (0/−1), 1.84 eV above the valence-band top and 1.92 eV below the conduction-band bottom. That isn't among the levels above, since the state at a charge of 0 misses being stable by 0.23 eV where it comes nearest. In that state, with one unpaired electron and 55% of the atoms' spin on one N, it has 3 Mo at 2.03 to 2.21 Å and 1 O at 2.46 Å, where O had 3 Mo at 1.92 to 2.19 Å and 1 O at 2.43 Å. Stiff modes rule the phonons' mean energy, so the Huang–Rhys factor is a lower bound. The electron is taken from its band's edge, though by this method it first traps itself in this crystal, by 0.38 eV, which would lower the zero-phonon line by as much. In our tests in GaN, this method's emission peaks were 0.15 to 0.9 eV too low.", "The closed shell at a charge of +1 came out unstable beside a stable open one, from whose structure it wasn't started. So a lower form or spin of it may have been missed, and its energy and levels aren't settled.", "These numbers aren't settled, and are only for information. With the Fermi level at the valence-band top, the formation energy came out at 2.39 eV at a charge of +1.", "N₂ and O₂ are taken as no richer than at 1000 K and 1 bar, and all else is at 0 K. With the Fermi level near enough to the valence-band top its energy may be below zero, and if so it would form until it had pushed the Fermi level back.", "At one or more charges, the potentials at the distant atoms, on which the correction for the supercell's size is aligned, disagree among themselves. So that correction is unusually uncertain there, and the values that it's likeliest to spoil aren't given.", "With two or more holes, this defect may have a lower structure than the search found, since the atoms around it can then bond or move in more ways than were tried. So the values that this is likeliest to change aren't given, and the others are for the structures that were found."]}, "run_times": {"this_property": ["Our DFT code, r²SCAN single point (56 atoms, 18 k-points): 12 s on 16 vCPUs (AMD EPYC).", "Our DFT code, HSE06 single point with band energies (56 atoms, 18 k-points, bands at 2 k-points): 11 min on 32 vCPUs (AMD EPYC).", "Our DFT code, r²SCAN single point with band energies (56 atoms, 24 k-points, bands at 4 k-points): 20 s on 16 vCPUs (AMD EPYC).", "Our DFT code, r²SCAN DFPT Γ-point phonons, permittivity and Born charges with their ground state (56 atoms, 24 k-points, further k-points of its own for the field's response): 6.3 min on 16 vCPUs (AMD EPYC).", "pydefect, finite-size charge corrections, 22 runs: 3 to 4 s each on 4 vCPUs (AMD EPYC), summing to 76 s.", "Our DFT code, r²SCAN single point, 6 runs (112 atoms, 1 k-point): from 37 s to 6.6 min (spin-polarised, charged cell) on 4 vCPUs (Intel Xeon), summing to 16 min.", "Its runs, timed or not, include those on the perfect crystal, and any on an element, but not those behind its hull of competing phases."]}}